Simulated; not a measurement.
{"fragment": "CHCHCHCHC(CH)O", "formula": "C6H5O", "face": "Ir(211)", "about": "Part of a network of reactions for the thermal atomic layer deposition of Ir on itself. The slab was cut from the crystal at rev-vdW-DF2's lattice (a = 3.859 Å), and is 8.5 Å thick, with its lowest 50% of atoms held. It has (111) terraces three atoms wide, between (100) steps. In rev-vdW-DF2's tests of this slab with Cl, CO and an adatom, a finer k-mesh than the energies' moved an energy of adsorption by up to 0.008 eV (0.4%), a wider cell (where the site was the same) by 0.009 eV (0.5%), and more held layers by 0.02 eV (1.2%), where the percentages are of those energies' mean size.", "method": "Plane-wave PAW DFT. rev-vdW-DF2 made the structures and vibrations, from starts that learned potentials proposed, and r²SCAN+rVV10, optB88-vdW and RPBE are single points on those structures. optB88-vdW is close kin to rev-vdW-DF2, so their agreement shows little, and RPBE has no dispersion, so it binds large fragments too weakly. A star marks what is adsorbed. Each fragment is alone in its cell on a clean face, where a film that grows is crowded and rough. Energies are electronic, with no zero-point energy unless they say so. The slab is Ir72, with its lowest 36 atoms held, in a cell of 1.09 nm² by 25 Å, with a dipole correction. Its k-mesh is 2×2 shifted for structures and 3×3 shifted for energies, which are extrapolated from a Gaussian smearing of 0.2 eV. Each energy had a search for lower electronic states. rev-vdW-DF2's also tested for a magnet, and the other methods have spin only where it found one. Free molecules and solids were relaxed in rev-vdW-DF2 too, in cells and meshes of their own, and each method has one cutoff for them and the slab. Atoms count as bonded within 1.22 times the sum of their covalent radii plus 0.1 Å, and hollows of different stacking aren't told apart. Wavenumbers are with the slab held still, so by the reduced mass the stretch of a bond to one of its atoms is too low, by up to about half where that atom is much the lighter.", "search": "The learned potential PET-MAD relaxed 112 starts, which were made by docking it at random sites. It then tried 96 changes to the lowest. Another learned potential relaxed 144 more starts. DFT relaxed 2 of the proposed structures.", "known_errors": ["Against 9 binding energies of H, O and small molecules on Ru, Rh and Ir, derived from measurements, the mean absolute error was 0.33 eV (29% of the mean size) in rev-vdW-DF2, 0.49 (43%) in r²SCAN+rVV10, 0.33 (29%) in optB88-vdW and 0.29 (25%) in RPBE. In rev-vdW-DF2, all of them were too strong. RPBE's error is mostly that of NH₃ and two alkanes, which it binds too weakly or not at all. In rev-vdW-DF2, 7 differences between them of over 0.2 eV (0.61 on average) were 25% off, and 100% had the right sign. So rev-vdW-DF2 missed our pass mark (0.2 eV and 25%, with differences under 50% off and 85% right in sign). Trends between faces are barely tested. No measured case had a halogen, a precursor or a large ligand, or was on Mo or a compound.", "A random 75 early fragments were searched again, about three times as hard and from another seed. In rev-vdW-DF2 that found a state over 0.1 eV lower (3% of a mean formation energy) in 6 of them, by at most 0.8 eV. The larger ones among them had had about 50 to 65 starts on PET-MAD, where later ones have 112."], "first_starts_that_became_something_else_on_PET-MAD": {"cyclo[C(O)CHCHCHCHCH]*": 9, "CHCHCHCHC(C)O* + H*": 2, "cyclo[C(O)CH(CHCHCH)CH]*": 2, "CHC(O)CHCHCHC* + H*": 2, "others": 10}, "formation_energy_eV": {"reaction": "6 CH4(g) + H2O(g) → CHCHCHCHC(CH)O* + 10.5 H2(g)", "rev-vdW-DF2": 4.71, "r²SCAN+rVV10": 5.09, "optB88-vdW": 4.82, "RPBE": 7.36, "range": "2.65 eV, 48% of their mean size (0.38 eV without RPBE)", "signs": "agree"}, "in_rev-vdW-DF2": {"bonded": "C to 2 Ir (×2); C to 1 Ir (×3); O to 1 Ir", "bonds_to_the_slab_Å": {"C1–Ir(s)": [2.0, 2.22], "C3–Ir(s)": [2.19], "C5–Ir(s)": [2.35], "C7–Ir(s)": [2.21], "C10–Ir(s)": [2.04, 2.11], "O12–Ir(s)": [2.11]}, "own_bonds_Å": {"C1–C3": 1.43, "C3–C5": 1.46, "C5–C7": 1.44, "C7–C9": 1.47, "C9–C10": 1.47, "C9–O12": 1.28}, "bader_charge_e": -0.72, "bader_charges_e": {"C1": -0.26, "C3": -0.08, "C5": -0.07, "C7": -0.08, "C9": 0.77, "C10": -0.25, "O12": -1.05}, "work_function_eV": {"clean": 5.53, "with_it": 4.83}, "d_band_centre_of_the_bonded_atoms_when_clean_eV": -2.02, "largest_move_of_a_slab_atom_Å": 0.17, "wavenumbers_cm-1": "135 162 205 262 279 303 354 396 449 468 514 569 621 666 687 777 783 859 867 888 907 960 1073 1090 1182 1200 1227 1246 1365 1375 1414 2969 3001 3010 3025 3059", "poses_and_their_eV_above_it_on_the_structures_mesh": [["C to 2 Ir (×2); C to 1 Ir (×3); O to 1 Ir", 0.0], ["C to 2 Ir (×2); C to 1 Ir (×2); O to 1 Ir", 0.36]], "structure_Å": "C1 0.00 0.00 1.63; H2 0.57 0.76 2.18; C3 0.17 -1.36 2.04; H4 0.88 -1.60 2.84; C5 -0.70 -2.46 1.63; H6 -0.24 -3.44 1.75; C7 -2.13 -2.44 1.51; H8 -2.70 -1.60 1.91; C9 -2.88 -3.69 1.32; C10 -2.20 -4.89 0.83; H11 -1.30 -5.17 1.40; O12 -4.15 -3.66 1.52; Ir(s) -1.13 0.60 0.09; Ir(s) 1.09 -1.15 0.07; Ir(s) -1.46 -2.01 -0.55; Ir(s) -1.75 -4.59 -1.21; Ir(s) -3.25 -6.43 -0.01; Ir(s) -5.33 -4.62 0.06"}, "run_times": ["a search for a fragment's poses with the learned potential PET-MAD (84 atoms): 532 s on 16 vCPUs (AMD EPYC).", "relaxations with a learned potential, and not DFT (84 atoms): 23 s on one shared H100.", "rev-vdW-DF2 relaxation of a slab, 3 runs (72 to 84 atoms): 37 to 241 s each on 16 vCPUs (AMD EPYC, Intel Xeon).", "rev-vdW-DF2 single point on a slab, with a search for lower electronic states, 3 runs (72 to 84 atoms): 23 to 314 s each on 16 vCPUs (AMD EPYC).", "r²SCAN+rVV10 single point on a slab, with a search for lower electronic states, 2 runs (72 to 84 atoms): 120 to 244 s each on 16 vCPUs (AMD EPYC, Intel Xeon).", "optB88-vdW single point on a slab, with a search for lower electronic states, 2 runs (72 to 84 atoms): 48 to 80 s each on 16 vCPUs (AMD EPYC, Intel Xeon).", "RPBE single point on a slab, with a search for lower electronic states, 2 runs (72 to 84 atoms): 37 to 51 s each on 16 vCPUs (AMD EPYC).", "rev-vdW-DF2 force constants of an adsorbate by finite differences in the DFT code, 2 runs (84 atoms): 859 to 2,122 s each on 16 vCPUs (AMD EPYC, Intel Xeon)."]}